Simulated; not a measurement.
{"formula": "Ca2HfSnN4", "space_group": "P2/m", "property": "infrared spectrum", "method": {"name": "r²SCAN, from the harmonic vibrations at Γ and the Born charges", "program": "dft", "known_error": "In our tests of r²SCAN on 200 measured infrared and Raman lines of 41 crystals, half of the frequencies were within 1.6% and nine in ten within 7%, soft ones worst, but no intensity was compared with a measurement."}, "notes": ["By symmetry, the optical modes are 4Ag + 2Bg, seen in Raman spectra alone; and 5Au + 10Bu, seen in infrared spectra alone.", "Only a few kinds of bond are examined in naming a mode's motion, so it may also stretch others.", "The lines are at their harmonic, transverse frequencies. Stability away from Γ wasn't calculated. Intensities are areas, averaged over directions and for a mole of the formula as it's written. A relative one has the largest as 100, and is null where symmetry forbids the line. Brackets give the direction of the field that is absorbed. Only the main shares of the kinetic energy are given.", "The values leave out spin–orbit coupling.", "The remaining notes are on the crystal's structure and ground state.", "The gap in r²SCAN is typically 20 to 30% too narrow, by our tests."], "caution": "Some of these results are doubtful; see the notes after them.", "values": {"infrared_active_lines": 15, "strongest_line_cm-1": 291, "its_intensity_km_per_mol": 4124, "total_intensity_km_per_mol": 12944, "highest_polar_longitudinal_frequency_cm-1": 619, "lines": [{"frequency_cm-1": 81, "symmetry": "Au (∥ b)", "relative_intensity": 10, "raman_active": false, "kinetic_energy": "Hf 57%, Sn 24%"}, {"frequency_cm-1": 103, "symmetry": "Bu (⊥ b)", "relative_intensity": 1, "raman_active": false, "kinetic_energy": "Sn 54%, Hf 38%"}, {"frequency_cm-1": 123, "symmetry": "Bu (⊥ b)", "relative_intensity": 10, "raman_active": false, "kinetic_energy": "Ca 56%, Hf 30%"}, {"frequency_cm-1": 156, "symmetry": "Au (∥ b)", "relative_intensity": 1, "raman_active": false, "kinetic_energy": "Ca 56%, Sn 41%"}, {"frequency_cm-1": 182, "symmetry": "Bu (⊥ b)", "relative_intensity": 0, "raman_active": false, "kinetic_energy": "Sn 48%, Ca 32%"}, {"frequency_cm-1": 199, "symmetry": "Au (∥ b)", "relative_intensity": 0, "raman_active": false, "kinetic_energy": "Ca 96%"}, {"frequency_cm-1": 253, "symmetry": "Bu (⊥ b)", "relative_intensity": 12, "raman_active": false, "kinetic_energy": "Ca 69%"}, {"frequency_cm-1": 278, "symmetry": "Bu (⊥ b)", "relative_intensity": 86, "raman_active": false, "kinetic_energy": "N 63%, Ca 33%"}, {"frequency_cm-1": 291, "symmetry": "Au (∥ b)", "relative_intensity": 100, "raman_active": false, "kinetic_energy": "N 77%, Ca 17%", "motion": "stretches Hf–N"}, {"frequency_cm-1": 295, "symmetry": "Bu (⊥ b)", "relative_intensity": 46, "raman_active": false, "kinetic_energy": "Ca 68%, N 26%"}, {"frequency_cm-1": 343, "symmetry": "Bu (⊥ b)", "relative_intensity": 4, "raman_active": false, "kinetic_energy": "Ca 83%"}, {"frequency_cm-1": 371, "symmetry": "Ag", "relative_intensity": null, "raman_active": true, "kinetic_energy": "N 100%", "motion": "stretches Sn–N"}, {"frequency_cm-1": 381, "symmetry": "Bu (⊥ b)", "relative_intensity": 20, "raman_active": false, "kinetic_energy": "N 69%", "motion": "stretches Hf–N"}, {"frequency_cm-1": 399, "symmetry": "Bg", "relative_intensity": null, "raman_active": true, "kinetic_energy": "N 100%", "motion": "stretches Sn–N"}, {"frequency_cm-1": 410, "symmetry": "Bu (⊥ b)", "relative_intensity": 15, "raman_active": false, "kinetic_energy": "N 82%", "motion": "stretches Sn–N"}, {"frequency_cm-1": 410, "symmetry": "Au (∥ b)", "relative_intensity": 6, "raman_active": false, "kinetic_energy": "N 95%", "motion": "stretches Sn–N"}, {"frequency_cm-1": 444, "symmetry": "Bg", "relative_intensity": null, "raman_active": true, "kinetic_energy": "N 100%", "motion": "stretches Hf–N"}, {"frequency_cm-1": 444, "symmetry": "Ag", "relative_intensity": null, "raman_active": true, "kinetic_energy": "N 100%", "motion": "stretches Hf–N"}, {"frequency_cm-1": 500, "symmetry": "Bu (⊥ b)", "relative_intensity": 1, "raman_active": false, "kinetic_energy": "N 99%", "motion": "stretches Hf–N and Sn–N"}, {"frequency_cm-1": 570, "symmetry": "Ag", "relative_intensity": null, "raman_active": true, "kinetic_energy": "N 100%", "motion": "stretches Sn–N"}, {"frequency_cm-1": 632, "symmetry": "Ag", "relative_intensity": null, "raman_active": true, "kinetic_energy": "N 100%", "motion": "stretches Hf–N"}]}, "structure": {"cell": {"a": 5.728, "b": 3.281, "c": 5.915, "beta": 109.63}, "sites": [["Ca", "1a", 0, 0, 0], ["Ca", "1e", 0.5, 0.5, 0], ["Hf", "1f", 0, 0.5, 0.5], ["Sn", "1g", 0.5, 0, 0.5], ["N", "2m", 0.2302, 0, 0.719], ["N", "2n", 0.2607, 0.5, 0.2854]], "relaxed_in": "r²SCAN", "starting_structure": "a calculated one from the Alexandria database"}, "ground_state": {"method": "r²SCAN", "program": "dft", "energy_above_hull_meV_per_atom": 46, "magnetic_order": "none"}, "notes_on_the_results": {"notes": ["The second strongest line, at 278 cm⁻¹, is 86% as strong as the strongest, so a small error could make them change places.", "The Born charges, as means over directions and each element's atoms, are 2.59 for Ca, 5.27 for Hf, 3.96 for Sn and −3.60 for N. A line's dipole needn't follow from the mean Born charges, since their principal values run from 2.14 to 3.37 for Ca, from 3.42 to 6.52 for Hf, from 2.54 to 4.90 for Sn and from −4.37 to −2.93 for N."]}, "run_times": {"this_property": ["r²SCAN DFPT Γ-point phonons, permittivity and Born charges with their ground state (8 atoms, 140 k-points, 576-point k-mesh for the density and further k-points of its own for the field's response): 1.9 min on 16 vCPUs (Intel Xeon)."]}}